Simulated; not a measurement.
{"material": "amorphous Ge₄₄As₂₆Se₂₀Te₁₀", "nominal_atomic_percent": {"As": 26.0, "Ge": 44.0, "Se": 20.0, "Te": 10.0}, "how_its_cells_were_made": "A learned potential (a NEP) cooled 6 melts of about 100 atoms (starting temperature 1200 K) at 0.7 K/ps, under 0.3 GPa, and another, PET-MAD, annealed them. VASP, in r²SCAN+rVV10 without spin, then relaxed each glass's atoms and volume at 0 K. The melts were cooled under a load, which was chosen to bring six trial glasses near their measured densities. So fast a quench leaves more disorder than a real glass has, and the composition may really crystallise or unmix.", "cell": "Number 3 of 6. One cell's values scatter about the glass's.", "atoms_in_the_cell": {"As": 26, "Ge": 44, "Se": 20, "Te": 10}, "structure": {"method": "A learned potential's quench, last relaxed in r²SCAN+rVV10 by our DFT code.", "cubic_cell_side_angstrom": 13.869, "positions_angstrom": {"As": [[6.97, 2.7, 12.23], [7.4, 8.83, 2.41], [6.69, 7.57, 5.64], [12.5, 4.41, 6.23], [3.87, 8.64, 2.88], [12.16, 8.26, 7.12], [2.47, 5.79, 1.65], [11.0, 5.37, 4.54], [4.51, 13.45, 4.87], [5.49, 7.75, 1.2], [12.84, 10.33, 12.26], [4.86, 11.34, 7.94], [9.01, 9.93, 13.33], [9.92, 9.55, 4.0], [8.7, 8.99, 6.13], [10.89, 13.26, 0.69], [1.87, 11.47, 0.41], [13.77, 8.43, 3.33], [7.86, 0.34, 12.47], [13.82, 11.98, 7.71], [13.03, 9.59, 9.94], [3.38, 6.47, 3.87], [12.57, 6.27, 2.84], [3.61, 4.27, 10.85], [5.38, 11.22, 11.15], [7.18, 2.78, 9.84]], "Ge": [[1.5, 0.9, 4.58], [13.1, 11.73, 5.4], [0.69, 12.09, 12.25], [5.79, 9.28, 4.21], [11.22, 4.14, 1.49], [4.41, 9.61, 12.95], [5.35, 7.58, 7.77], [5.72, 13.01, 12.78], [10.09, 11.97, 10.23], [10.24, 7.1, 6.17], [13.7, 0.98, 2.73], [9.61, 11.94, 4.29], [1.38, 7.45, 5.01], [7.48, 9.96, 11.46], [5.73, 4.78, 9.68], [12.24, 9.45, 4.97], [3.45, 9.27, 8.03], [6.29, 5.33, 1.61], [1.68, 9.64, 9.9], [7.62, 10.95, 1.19], [0.23, 12.51, 1.9], [3.58, 13.45, 7.24], [4.21, 3.98, 1.23], [9.76, 3.35, 9.99], [5.8, 3.87, 4.97], [8.21, 4.6, 13.8], [12.74, 0.92, 10.23], [6.8, 0.44, 4.97], [0.71, 9.13, 0.03], [1.08, 0.21, 6.98], [10.61, 11.65, 12.64], [2.84, 1.86, 10.14], [13.77, 6.44, 6.7], [11.36, 5.35, 13.15], [0.66, 4.63, 2.81], [8.87, 12.8, 2.15], [12.58, 7.02, 10.02], [11.35, 4.83, 8.57], [3.68, 2.31, 4.56], [7.05, 6.92, 9.5], [5.55, 11.31, 5.56], [11.37, 13.44, 5.06], [11.84, 13.01, 8.77], [4.56, 3.08, 12.75]], "Se": [[7.35, 2.37, 6.2], [9.48, 5.3, 11.56], [11.06, 1.98, 11.54], [4.53, 1.41, 8.4], [11.96, 11.4, 1.86], [13.3, 6.32, 12.28], [5.47, 11.96, 1.06], [13.83, 0.47, 12.33], [7.86, 12.3, 5.99], [9.2, 5.58, 7.67], [2.32, 8.5, 11.97], [3.85, 1.86, 2.19], [7.57, 4.89, 3.53], [1.51, 3.63, 4.86], [1.23, 11.95, 4.06], [2.14, 12.01, 10.38], [9.47, 2.68, 0.62], [2.28, 9.48, 5.96], [7.64, 0.88, 2.76], [11.43, 1.27, 3.39]], "Te": [[0.38, 2.29, 8.49], [4.51, 5.03, 7.27], [3.59, 0.63, 12.8], [10.54, 0.77, 7.2], [0.02, 2.86, 0.95], [9.73, 6.7, 0.97], [8.02, 13.54, 9.93], [1.1, 6.28, 8.98], [9.28, 9.57, 9.57], [6.23, 7.71, 11.91]]}}, "density": {"method": "The volume that VASP's r²SCAN+rVV10 gave after the learned potential's quench.", "known_error": "It was about 4% under the measured density in 32 chalcogenide glasses and films.", "g_per_cm3": 4.98}, "thermal_conductivity": {"method": "Calculated by the harmonic theory of Allen and Feldman, in r²SCAN+rVV10 without spin, by our plane-wave PAW DFT code. That relaxed the cell's atoms again at its volume, to 0.003 eV/Å, and found its force constants by perturbation theory, at 300 eV and Γ. They were interpolated to 4×4×4 wavevectors. The long-ranged forces of the Born charges are left out in this cell, where the filled and empty levels at that k-point, which may be a defect's, lie within 0.5 eV, and the levels there are smeared by 0.05 eV. A mode's diffusivity sums its couplings to the others by the heat flux, and we gave that sum's delta function a Gaussian's standard deviation of 0.45 meV, which is four spacings of the lower half of the modes. The modes have Bose–Einstein statistics, and the structure is frozen at every temperature. Anharmonicity, the long free paths of sound waves, any electrons' heat and a film's interfaces are left out.", "known_error": "It usually reads low, and it failed its check on changes. For about 35 chalcogenide glasses and films at room temperature, it gave a median of about 0.75 of the measured value, and 0.6 to 1.15 for eight in ten. Most bulk selenides read about 0.7, as did Ge₂Sb₂Te₅, the best-measured film, while one laboratory's films and two Te-rich glasses mostly read high. It followed the changes among bulk Ge–Ga–Se glasses, but among like tellurides it did worse than assuming none. Other temperatures are unchecked, and many such glasses soften or crystallise below 600 K.", "at_300_k_w_per_m_k": 0.2, "along_x_y_and_z_at_300_k_w_per_m_k": [0.205, 0.182, 0.214], "by_temperature_w_per_m_k": {"100 K": 0.177, "150 K": 0.19, "200 K": 0.196, "250 K": 0.199, "300 K": 0.2, "400 K": 0.202, "500 K": 0.202, "600 K": 0.203}}, "run_times": ["r²SCAN+rVV10 relaxation, perturbation theory and Allen–Feldman sums in our DFT code (100 atoms): 1,087 s on 16 vCPUs (AMD EPYC)."]}